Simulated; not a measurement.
{"formula": "MgSiSe3", "space_group": "P2_1/c", "property": "relaxed structure and formation energy", "method": {"name": "r²SCAN+rVV10", "program": "dft"}, "notes": ["A learned potential took the relaxation's first steps, and DFT finished it. No distortion of lower symmetry was looked for, except any that an order of spins or orbitals brings, so the crystal may be unstable against one.", "The hull is built from a list of measured and predicted phases of these elements, in the same method. Most of those were relaxed by a learned potential and then loosely by DFT, which in a few left the potential's cell as it was.", "A label such as Se1 counts that element's sites, in the structure's order.", "The formation energy is relative to hcp Mg, diamond Si and trigonal Se.", "Our list of phases has no other structure of this formula, so none was compared.", "The gap in r²SCAN+rVV10 is typically 20 to 30% too narrow, by our tests."], "values": {"formation_energy_eV_per_atom": -0.816, "energy_above_hull_meV_per_atom": 94, "cohesive_energy_eV_per_atom": 3.76, "band_gap_eV": 2.23, "gap_is_direct": false, "least_direct_gap_eV": 2.39, "density_g_per_cm3": 3.76, "volume_Å3_per_atom": 25.54, "magnetic_order": "none", "dimensions_of_bonding": 3, "is_polar": false, "nearest_neighbours_Å": {"Si–Se": 2.23, "Mg–Se": 2.6}, "neighbours": {"Mg": "5 Se at 2.60 to 2.83 Å", "Si": "4 Se at 2.23 to 2.35 Å [SiSe₄ tetrahedron, angles 97 to 117°]", "Se1": "1 Si at 2.23 Å and 2 Mg at 2.60 and 2.83 Å", "Se2": "2 Si at 2.34 and 2.35 Å (83° apart) and 1 Mg at 2.72 Å", "Se3": "1 Si at 2.24 Å and 2 Mg at 2.67 and 2.74 Å"}, "shortest_distances_of_other_pairs_Å": {"Si–Si": 3.12, "Mg–Si": 3.4}, "lowest_mixture_of_other_formulas": [{"formula": "Mg2SiSe4", "space_group": "Pnma", "share_of_atoms": 0.7, "formation_energy_eV_per_atom": -1.084, "structure_is_from": "the Materials Project"}, {"formula": "SiSe2", "space_group": "P2_1/c", "share_of_atoms": 0.3, "formation_energy_eV_per_atom": -0.504, "structure_is_by_analogy": true}], "energy_above_that_mixture_meV_per_atom": 94}, "structure": {"cell": {"a": 6.73, "b": 6.97, "c": 11.86, "beta": 113.36}, "sites": [["Mg", "4e", 0.2513, 0.152, 0.2311], ["Si", "4e", 0.1336, 0.6069, 0.1225], ["Se", "4e", 0.1204, -0.0046, 0.7979], ["Se", "4e", 0.2184, 0.1546, 0.5248], ["Se", "4e", 0.3786, 0.6652, 0.6407]], "relaxed_in": "r²SCAN+rVV10", "before_relaxation": {"source": "a calculated one from the Alexandria database", "space_group": "P2_1/c", "cell": {"a": 6.823, "b": 7.074, "c": 12.322, "beta": 114.23}, "sites": [["Mg", "4e", 0.248, 0.1456, 0.2267], ["Si", "4e", 0.1328, 0.601, 0.1216], ["Se", "4e", 0.1141, 0.0074, 0.7896], ["Se", "4e", 0.2157, 0.1586, 0.5266], ["Se", "4e", 0.381, 0.6726, 0.6438]]}}, "notes_on_the_results": {"notes": ["Through its 5 Se, Mg shares an edge with 1 Si, and corners with 4 Mg (Mg–Se–Mg 122 to 134°) and 4 Si. Through its 4 Se, Si shares edges with 1 Mg and 1 Si, and corners with 4 Mg.", "The SiSe₂ in the mixture lies 15 meV per atom below a measured form, which is in space group Ibam (COD 2107125).", "No moments survive from a start with parallel spins.", "The band gap is indirect, from the zone-boundary point k = (0.5, 0, 0) to a point near k = (0, 0.24, 0). The least direct gap lies at a point near k = (0.03, 0.18, −0.06). Here k is in the reciprocal axes of the conventional cell."], "on_the_method": {"known_error": "On compounds with a large volume per atom in our tests, it missed measured formation enthalpies by 0.06 eV per atom and volumes by 1.7% on average. Its competing phases and elements may have used any of our builds. Put on one zero, their energies agreed within 0.13 meV per atom in nine of ten, but about one magnetic run in fifty ended in another state."}}, "run_times": {"relaxation_and_ground_state": ["The learned potential PET-MAD, first guess at the structure, which DFT may not use (20 atoms): 15 s on 4 vCPUs (AMD EPYC).", "r²SCAN+rVV10 single point, 2 runs (20 atoms): 10 s (24 k-points, spin-polarised) and 14 s (90 k-points) on 16 vCPUs (AMD EPYC).", "r²SCAN+rVV10 relaxation (20 atoms, 24 k-points, 7 steps): 17 s on 16 vCPUs (AMD EPYC).", "r²SCAN+rVV10 single point with band energies, 3 runs (20 atoms, 24 k-points): from 10 s (bands at 19 k-points) to 26 s (bands at 76 k-points) on 16 vCPUs (AMD EPYC), summing to 46 s.", "Together these used 24 vCPU-minutes."]}}